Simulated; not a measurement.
{"formula": "Tl2TiCl4F2", "space_group": "C2/m", "property": "refractive index and optical absorption", "method": {"name": "r²SCAN+rVV10 by independent particles, moved to HSE06's gap, without excitons, local fields, phonons or spin–orbit coupling", "program": "dft", "known_error": "In our tests on 54 crystals with direct gaps over 1.2 eV, it missed the refractive index measured below the gap by 3% on average, while Abbe numbers were about a quarter too high, and absorption near the edge was often only half the measured."}, "notes": ["If p, d or f levels of Tl form a band edge, spin–orbit coupling mixes them, which can brighten a weak or forbidden transition, though not one that parity forbids.", "The onsets share the error of HSE06's gap. We have no test on such crystals, and in our tests on other compounds of early transition metals HSE06 was usually wider than the measured gap, mostly an edge of absorption, by 0.4 to 1.0 eV.", "In our tests on five halides of Tl or Pb, HSE06's gap with the coupling was 0.4 to 1.0 eV narrower than the measured one.", "Coordinates of k are in the reciprocal axes of the conventional cell.", "The remaining notes are on the crystal's structure and ground state.", "The gap of a halide in r²SCAN+rVV10 is typically 25 to 35% too narrow, by our tests."], "structure": {"cell": {"a": 10.909, "b": 6.882, "c": 5.45, "beta": 99.96}, "sites": [["Tl", "4i", 0.3314, 0, 0.6883], ["Ti", "2a", 0, 0, 0], ["Cl", "8j", 0.0995, 0.2454, 0.8007], ["F", "4i", 0.132, 0, 0.2586]], "relaxed_in": "r²SCAN+rVV10", "starting_structure": "a calculated one from the Alexandria database"}, "values": {"refractive_index_at_long_wavelengths": 2.08, "electronic_permittivity": 4.34, "refractive_index_at_589_nm": 2.19, "refractive_index_at_589_nm_by_polarisation": {"at 43° from c": 2.01, "along b": 2.23, "at 33° from a": 2.32}, "birefringence_at_long_wavelengths": 0.218, "birefringence_at_589_nm": 0.308, "abbe_number": 11, "onset_of_direct_absorption_at_1_per_μm_eV": 3.18, "onset_above_band_gap_eV": 0.21, "onset_of_direct_absorption_at_10_per_μm_eV": 3.22, "direct_absorption_at_589_nm_per_μm": 0, "efficiency_of_an_ideal_solar_cell_0.5_μm_thick_by_direct_absorption_percent": 2.7}, "ground_state": {"method": "r²SCAN+rVV10", "program": "dft", "energy_above_hull_meV_per_atom": 13, "magnetic_order": "none"}, "notes_on_the_results": {"notes": ["Every transition is moved up by 0.81 eV, which makes the least direct gap 3.18 eV, as in HSE06. The band gap in HSE06 is 2.97 eV, and without phonons nothing is absorbed between the two.", "The transition across r²SCAN+rVV10's least direct gap, at the zone-boundary point k = (1, 0, 0), is weak: its Kane energy 2|p|²/m is 0.40 eV, as a mean over polarisations. The first transition at that point whose mean Kane energy is 1 eV or more lies 2.36 eV higher. But absorption is strong just above that gap, so the transition across the least direct gap doesn't describe the edge.", "The polarisations' onsets lie close together: their spread, from where one reaches 1 per μm to where all do, is 0.03 eV.", "Up to 10 eV, the mean ε₂, smoothed by 0.1 eV, has peaks of 2.9 at 3.4 eV, 2.7 at 5.0 eV and 6.0 at 7.0 eV.", "Sunlight (AM1.5G) offers 2.0 mA/cm² above the band gap of 2.97 eV, of which a film 500 nm thick on a mirror, with no reflection at its front, absorbs 1.1 by direct transitions. With only the radiative loss of a perfect absorber with that gap, a film's efficiency would be 2.7%."]}, "run_times": {"this_property": ["HSE06 single point with band energies, 2 runs (9 atoms, 50 k-points): 12 s (bands at 1 k-point) and 16 s (bands at 7 k-points) on 16 vCPUs (Intel Xeon).", "r²SCAN+rVV10 single point with independent-particle optics (9 atoms, 80 k-points, 84 bands, k·p interpolation between the k-points): 49 s on 4 vCPUs (AMD EPYC).", "r²SCAN+rVV10 single point with independent-particle optics (9 atoms, 80 k-points, 1 k-point for the optics, 21 empty bands): 18 s on 4 vCPUs (AMD EPYC).", "Together these used 12 vCPU-minutes."]}}